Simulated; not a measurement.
{"formula": "Rb3K3PuBr8", "space_group": "R-3m", "property": "electric field gradients and quadrupole couplings", "method": {"name": "r²SCAN+U (U = 1 eV on Pu)", "program": "dft", "known_error": "In our tests on 74 crystals, none a known magnet or with a U, 83 quadrupole couplings lay typically 10% from the measured ones, but small ones can be far off, and in four salts with nearly degenerate d orbitals Fe's Mössbauer splittings were mostly 1.6 to 3 times too large."}, "notes": ["The gradients are for atoms at rest. Vzz is the tensor's principal value of largest size. A coupling is the size of eQVzz/h, for the isotope's tabulated quadrupole moment Q (Stone, IAEA, INDC(NDS)-0833, 2021). A site's number counts its element's sites in the structure's order.", "Spin–orbit coupling is left out, which can move the gradients at and beside Pu. In our tests it moved some heavy elements' by next to nothing, and Bi's in Bi₂Se₃ by over half.", "The gradients are those of the magnetic state, whose order, uneven filling of the orbitals or slight distortion can give a site a gradient or an asymmetry that the structure's symmetry forbids. Where it makes a site's atoms differ, the largest is given. An NQR line leaves out the hyperfine field of that order, which would split it.", "The remaining notes are on the crystal's structure and ground state.", "In our tests, r²SCAN+U put plutonium's dihalides, Pu₂Cl₅ and Pu₂Br₅ 40 to 110 meV per atom below mixtures of the metal and the trihalide. That is doubtful, since a study of the phase diagram of Pu and PuCl₃ found no lower chloride (Los Alamos report LADC-5728).", "The ground state's two gaps alone don't show whether spin–orbit coupling has inverted the bands.", "With spin–orbit coupling a gap in r²SCAN+U is usually too narrow, unless the bands are inverted, so it needn't be nearer the real one than the gap without.", "r²SCAN+U can choose the wrong magnetic order, or give one to a crystal that really has none."], "caution": "The crystal's structure or ground state is in some doubt; see the notes after the results.", "values": {"sites": {"Rb": {"Vzz_1e21_V_per_m2": -1.71, "asymmetry": 0.7, "isotope": "87Rb", "quadrupole_coupling_size_MHz": 5.53, "highest_NQR_line_MHz": 2.98}, "K": {"Vzz_1e21_V_per_m2": 0.59, "asymmetry": 0.53, "isotope": "39K", "quadrupole_coupling_size_MHz": 0.862, "highest_NQR_line_MHz": 0.45}, "Pu": {"Vzz_1e21_V_per_m2": null}, "Br1": {"Vzz_1e21_V_per_m2": 0.46, "asymmetry": 0.0, "Vzz_axis": "along c", "isotope": "79Br", "quadrupole_coupling_size_MHz": 3.46, "highest_NQR_line_MHz": 1.73}, "Br2": {"Vzz_1e21_V_per_m2": 1.74, "asymmetry": 0.49, "Vzz_axis": "towards a neighbouring Pu", "isotope": "79Br", "quadrupole_coupling_size_MHz": 13.0, "highest_NQR_line_MHz": 6.73}}}, "structure": {"cell": {"a": 9.469, "c": 23.741}, "sites": [["Rb", "9d", 0.5, 0, 0.5], ["K", "9e", 0.5, 0, 0], ["Pu", "3a", 0, 0, 0], ["Br", "6c", 0, 0, 0.2543], ["Br", "18h", 0.1534, 0.8466, 0.0725]], "relaxed_in": "r²SCAN+U (U = 1 eV on Pu)", "starting_structure": "a calculated one from the Alexandria database"}, "ground_state": {"method": "r²SCAN+U", "program": "dft", "energy_above_hull_meV_per_atom": 0, "magnetic_order": "ferromagnetic", "kind_of_order_is_decided_in_this_method": false}, "notes_on_the_results": {"notes": ["In 10²¹ V/m², Vzz comes out as +1.24 (asymmetry 0.00) at Pu. That isn't given as a value, since the f shell may be partly filled, and this calculation can't be relied on for which of its orbitals are filled.", "By Löwdin's projections, Br1's p orbital along the axis of Vzz holds 1.93 electrons, and the two across it 1.93 each on average; Br2's p orbital along the axis of Vzz holds 1.86 electrons, and the two across it 1.90 each on average. These counts move charge from anions to cations, so they compare only between sites with like neighbours, and to about 0.03 electron. In our tests an imbalance of under 0.2 electron followed the gradient poorly.", "The remaining notes are on the crystal's structure and ground state.", "The lowest calculated mixture of competing phases rests on the fitted energy of Pu, with which that metal's compounds can be off by 1 eV for each of its atoms. Alloys and other metal-rich compounds of Pu are left out in r²SCAN+U, and one of them might lower the mixture.", "The ground state's moments on plutonium are the spins alone, without the orbital moments that spin–orbit coupling brings. The real moments on plutonium, and their order, may be quite different, or they may vanish.", "The magnetic order is undecided, since the lowest states are too close to rank with confidence. The spins lie 9.5 Å or more apart and hardly couple, so they would be paramagnetic at all but the lowest temperatures.", "The gap depends on the order: in r²SCAN+U and on the same k-points, another state, with opposed spins and no net moment, has a gap that is 0.05 eV wider.", "The electrons with a U may settle in several states, and this is the lowest that a search found in this cell."]}, "run_times": {"this_property": ["r²SCAN+U single point with electric field gradients (15 atoms, 4×4×4 k-mesh, spin-polarised): 34 s on 16 vCPUs (Intel Xeon).", "r²SCAN+U single point (15 atoms, 4×4×4 k-mesh, spin-polarised): 29 s on 16 vCPUs (Intel Xeon).", "Together these used 17 vCPU-minutes."]}}